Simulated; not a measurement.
{"formula": "Ir3Si4", "space_group": "Pnma", "property": "orbital make-up of the electronic states", "method": {"name": "r²SCAN, with Löwdin's projections of the states", "program": "our DFT code", "known_error": "In our tests on 61 crystals, our DFT code and VASP agreed within 0.05 eV on a centre and 1 point on a share nine times in ten, but another choice of orbitals often changes a share by 10 to 60% of itself, and typically moves a centre by 0.1 eV, or by 0.3 for an early metal's d and 0.7 for a metal's p."}, "notes": ["Our DFT code projects the states on free atoms' orbitals, made orthogonal by Löwdin's method, and our own script averages over energy, so counts and shares are approximate.", "A shell's centre is the mean energy of the middle 80% of its filled states, over all its element's atoms, and its marks are the means around their 10% and 90% points. Its count includes its share of the bonds, so a formally empty shell has one too.", "Energies are from the Fermi level, and states are counted down to −12 eV, or −17 for Si 3p. A shell may have gaps between its marks, so its centre is a mean and needn't be a level. Weight in a distant band can pull a mark far out, and the centre too.", "Densities of states are of both spins, and are converged to about 5%, except beside narrow peaks and in dips. Those at the Fermi level are averaged over about 0.1 eV, so beside a steep edge they take in its tail.", "The rest of the states lies in shells that aren't named, such as most elements' outer s, or in no orbital, as between the atoms. Most metals' empty p shells aren't projected on, so their neighbours' counts and shares take in part of that weight.", "These states are calculated without spin–orbit coupling, which would split Ir 5d."], "values": {"filled_shells": {"Ir 5d": {"electrons_per_atom": 8.1, "centre_eV": -4.08, "lower_mark_eV": -7.1, "upper_mark_eV": -1.8}, "Si 3p": {"electrons_per_atom": 2.7, "centre_eV": -5.25, "lower_mark_eV": -9.7, "upper_mark_eV": -1.6}}, "states_at_the_fermi_level_per_eV_per_atom": 0.11, "mean_states_per_eV_per_atom_in_ranges_from_the_fermi_level": {"−1.5 to 0 eV": 0.3, "−0.3 to 0 eV": 0.13, "0 to 0.3 eV": 0.11, "0 to 1.5 eV": 0.21}, "shares_at_the_fermi_level_percent": {"Si 3p": 42, "Ir 5d": 40, "the rest": 18}, "states_at_the_fermi_level_per_eV_per_atom_of_its_element": {"Ir 5d": 0.1, "Si 3p": 0.081}}, "structure": {"cell": {"a": 18.9, "b": 3.7, "c": 5.808}, "sites": [["Ir", "4c", 0.0314, 0.25, 0.1964], ["Ir", "4c", 0.1762, 0.25, 0.0012], ["Ir", "4c", 0.3262, 0.25, 0.1069], ["Si", "4c", 0.1437, 0.25, 0.3885], ["Si", "4c", 0.2699, 0.25, 0.7175], ["Si", "4c", 0.4092, 0.25, 0.4227], ["Si", "4c", 0.4503, 0.25, 0.9737]], "relaxed_in": "r²SCAN", "starting_structure": "a calculated one from the Materials Project"}, "ground_state": {"method": "r²SCAN", "program": "our DFT code", "energy_above_hull_meV_per_atom": 0, "magnetic_order": "none"}, "notes_on_the_results": {"notes": ["Within 1.5 eV of the Fermi level the density of states, per eV and atom and averaged over about 0.1 eV, is highest (0.51) at −1.05 eV. Within 1.5 eV of the Fermi level it is lowest (0.10) at +0.25 eV."]}, "run_times": {"this_property": ["Our DFT code, r²SCAN single point with density of states (28 atoms, 180 k-points, 864-point k-mesh for the density of states): 1.7 min on 16 vCPUs (AMD EPYC)."]}}